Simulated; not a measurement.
{"step": "CH3CH(CH3)OH* → CH3C(CH3)OH* + H*", "covered_by": "CH2CHCH2*, 3 in the cell, or 2.7 a nm²", "face": "Mo(110)", "about": "Part of a network of reactions for the thermal atomic layer deposition of Mo on itself. The slab was cut from the crystal at rev-vdW-DF2's lattice (a = 3.149 Å), and is 6.7 Å thick, with its lowest 50% of atoms held. In rev-vdW-DF2's tests of this slab with Cl, CO and an adatom, a finer k-mesh than the energies' moved an energy of adsorption by up to 0.03 eV (1.5%), a wider cell (where the site was the same) by 0.02 eV (0.8%), and more held layers by 0.02 eV (0.9%), where the percentages are of those energies' mean size. ", "method": "Plane-wave PAW DFT in our DFT code. rev-vdW-DF2 made the structures and vibrations, from starts that learned potentials proposed, and r²SCAN+rVV10, optB88-vdW and RPBE are single points on those structures. optB88-vdW is close kin to rev-vdW-DF2, so their agreement shows little. RPBE has no dispersion, so it binds large fragments too weakly, to the slab and to each other. A star marks what is adsorbed. Energies are electronic, with no zero-point energy unless they say so. PET-MAD ran with D3 dispersion. The slab is Mo64, with its lowest 32 atoms held, in a cell of 1.12 nm² by 25 Å, with a dipole correction. Its k-mesh is 2×2 shifted for structures and 3×3 for energies, which are extrapolated from a Gaussian smearing of 0.2 eV. Each energy had a search for lower electronic states. rev-vdW-DF2's also tested for a magnet, and the other methods have spin only where it found one. In a bond or a structure the slab's atoms are marked (s) and the layer's (l), and z is from the slab's highest atom under the layer alone. Atoms count as bonded within 1.22 times the sum of their covalent radii plus 0.1 Å, and hollows of different stacking aren't told apart. Wavenumbers are with the slab held still, so by the reduced mass the stretch of a bond to one of its atoms is too low, by up to about half where that atom is much the lighter. The layer is held still too, so the stretch of a heavy atom's bond to one of its light atoms can be several times too low. The layer's copies are spectators, and whatever the equation names is added to them. Every structure has that same count, which stay whole on the slab but are arranged anew, and its energy is taken against the layer alone, as its own search arranged it, which needn't be the lowest way. What is added can squeeze the spectators into the rest of a small cell, which can cost more than on a wide face at this coverage. Only a metal atom that is added, bare or in a complex, may bond to spectators, and not if one of its ligands is their like. Any other bond to one counts as another species, and so as another step. Whether such a layer would form, or last at a process's temperature, isn't tested here. Each reactant and product is at its lowest found, in a cell of its own with the whole layer.", "the_layer_alone_in_rev-vdW-DF2": {"copies_by_their_bonds": {"C to 1 Mo; C to 2 Mo; C to 3 Mo; H to 1 Mo (×2)": 2, "C to 1 Mo; C to 3 Mo (×2); H to 1 Mo (×2)": 1}}, "search": "The learned potential PET-MAD began 18 scans and 40 guesses with the bonds half made, tried tops in 112 further arrangements of the spectators, and refined the lowest. DFT tried 3 of its lowest paths, and a lower one may exist. Moves between sites, of the spectators too, are taken to be faster than the step.", "known_errors": ["Against 15 barriers of small molecules on Ru, Rh, Ir and NiAl, derived from measurements (three are those of functionals that match molecular beams, one of them RPBE), the mean absolute error was 0.41 eV (46% of the mean size) in rev-vdW-DF2, 0.50 (55%) in r²SCAN+rVV10, 0.35 (39%) in optB88-vdW and 0.16 (18%) in RPBE. On average rev-vdW-DF2 put the 7 from the gas 0.56 eV (77%) too low, the 5 splittings on the surface 0.29 eV (31%) too low and the 3 recombinations 0.28 eV (22%) too high. In rev-vdW-DF2, 29 differences between them of over 0.2 eV (0.87 on average) were 58% off, and 86% had the right sign. So rev-vdW-DF2 missed our pass mark (0.2 eV and 25%, with differences under 50% off and 85% right in sign). RPBE met it. Trends between faces are barely tested. No measured case had a halogen, a precursor or a large ligand, or was on Mo or a silicide.", "That check is of clean faces. Among spectators only two values were checked, water's binding among O on Ru and CO's barrier to burning among O on Rh (with 0.44 of a layer, against the measured 0.5), and the mean absolute error was 0.18 eV (20% of the mean size) in rev-vdW-DF2, 0.33 (37%) in r²SCAN+rVV10, 0.18 (21%) in optB88-vdW and 0.27 (30%) in RPBE. These are too few for a pass.", "A lower arrangement may exist. A fragment that is no step's reactant has seldom had such a start.", "Of 161 random states and tops on covered faces, a search twice as long from another seed found one lower by over 0.1 eV for 29 (18%), by 1.12 eV at most, and only a higher one for 25. It found one for 1 of the 2 that had none.", "In 14 random cases with no spin in the narrower cells, VASP's r²SCAN+rVV10 gave the saddles' heights over their two ends within 0.008 eV of this program's on average (1.0% of their mean size), and 0.04 eV at worst."], "outcome": "The top is a saddle that was converged on DFT's forces, with a negative curvature along its mode. DFT relaxations from its two sides gave the structures before and after it. Those could stop at 0.05 eV/Å, so either may be a shelf and no true minimum.", "top_above_the_reactants_eV": {"covered": {"rev-vdW-DF2": 1.16, "r²SCAN+rVV10": 1.21, "optB88-vdW": 1.23, "RPBE": 1.5, "range": "0.34 eV, 27% of their mean size (0.07 eV without RPBE)"}, "clean": {"rev-vdW-DF2": 0.88, "r²SCAN+rVV10": 0.92, "optB88-vdW": 0.95, "RPBE": 1.1}}, "top_above_the_free_molecule_eV": {"covered": {"rev-vdW-DF2": 0.45, "r²SCAN+rVV10": 0.38, "optB88-vdW": 0.41, "RPBE": 1.74, "range": "1.36 eV, 183% of their mean size (0.07 eV without RPBE)", "signs": "agree"}, "clean": {"rev-vdW-DF2": -0.15, "r²SCAN+rVV10": -0.27, "optB88-vdW": -0.13, "RPBE": 0.97}}, "rise_of_the_top_from_the_clean_face_eV": {"rev-vdW-DF2": 0.6, "r²SCAN+rVV10": 0.66, "optB88-vdW": 0.54, "RPBE": 0.77, "range": "0.23 eV, 36% of their mean size (0.12 eV without RPBE)", "signs": "agree"}, "rates": {"about": "By transition-state theory, at kT/h over the highest in free energy of the top and the two sides, with no tunnelling, diffusion or count of equivalent paths. Where two fragments meet, a constant is per site, and is to be multiplied by both coverages. The adsorbate's atoms vibrate harmonically on a rigid slab, with imaginary modes and those under 50 cm⁻¹ raised to that, which understates the entropy of what is loosely bound. They leave out the layer's own vibrations and the entropy of its arrangements. The products apart have no energy here, so no rise to them is counted.", "°C": [200, 300, 400], "forward": {"rev-vdW-DF2_zero_point_change_to_the_top_eV": -0.21, "rev-vdW-DF2_prefactor_over_the_top_at_300_°C_per_s": "3.4e+12", "log10_rate_constant_per_s": {"rev-vdW-DF2": [2.3, 4.2, 5.5], "r²SCAN+rVV10": [1.8, 3.7, 5.1], "optB88-vdW": [1.6, 3.6, 5.0], "RPBE": [-1.3, 1.2, 3.0], "range": [3.6, 3.0, 2.5], "range_without_RPBE": [0.7, 0.6, 0.5]}}, "from_the_gas": {"about": "Of an ideal gas that is trapped at every collision, and then either leaves or takes this step, on 15 sites a nm². It assumes a free way to where the path begins, which may be a ready hole in the layer, so the real chance may be orders of magnitude lower.", "collisions_per_site_and_s_at_10_Pa": [10000.0, 9500.0, 8700.0], "log10_chance_per_collision_if_the_way_in_is_free": {"rev-vdW-DF2": [-7.6, -6.9, -6.4], "r²SCAN+rVV10": [-6.9, -6.3, -5.8], "optB88-vdW": [-7.2, -6.6, -6.1], "RPBE": [-21.3, -18.2, -16.0], "range": [14.4, 11.9, 10.2], "range_without_RPBE": [0.7, 0.6, 0.6]}}}, "in_rev-vdW-DF2": {"apart": {"CH3CH(CH3)OH*": "O to 1 Mo", "H*": "H to 3 Mo"}, "along_the_path": {"before": {"eV_against_the_top_on_the_structures_mesh": -0.94, "parting_C5–H6_Å": 1.12, "bonded": "no bond to the slab"}, "top": {"eV_against_the_top_on_the_structures_mesh": 0.0, "parting_C5–H6_Å": 1.55, "bonded": "C to 1 Mo; H to 1 Mo"}, "after": {"eV_against_the_top_on_the_structures_mesh": -0.81, "parting_C5–H6_Å": 2.58, "bonded": "C to 1 Mo; H to 3 Mo; O to 1 Mo"}}, "at_the_top": {"bonds_to_the_slab_Å": {"C5–Mo(s)": [2.49], "H6–Mo(s)": [1.82]}, "own_bonds_Å": {"C1–C5": 1.52, "C5–C7": 1.51, "C5–O11": 1.46}, "bader_charge_e": -0.41, "bader_charges_e": {"C1": 0.02, "C5": 0.27, "C7": 0.01, "O11": -1.06}, "work_function_eV": {"the_layer_alone": 3.64, "with_it": 3.37}, "wavenumbers_cm-1": "977i 71 93 119 132 155 215 226 273 383 418 473 525 538 735 889 905 972 1066 1077 1119 1277 1334 1352 1397 1419 1422 1441 1713 2858 2920 2924 2987 3002 3024 3240", "to_the_nearest_spectators_Å": ["H4–H(l) 2.13", "H10–H(l) 2.22", "O11–H(l) 2.23"], "structure_Å": "C1 0.00 0.00 3.47; H2 -0.06 -0.47 4.47; H3 -0.40 1.02 3.54; H4 1.06 0.07 3.19; C5 -0.80 -0.82 2.47; H6 -0.92 0.32 1.43; C7 -2.22 -1.01 2.96; H8 -2.72 -0.03 3.07; H9 -2.23 -1.52 3.94; H10 -2.82 -1.62 2.26; O11 -0.19 -2.14 2.37; H12 0.77 -2.01 2.15; Mo(s) -0.61 -0.75 -0.01; H(l) 2.63 -0.51 1.86; H(l) -3.26 -3.79 2.26; H(l) -0.18 -4.38 2.31"}}, "notes": ["In RPBE the reactant lies above the free molecule at this structure, so barriers and rates from that state mean little there."], "run_times": ["a search for a fragment's layers with the learned potential PET-MAD (128 atoms): 2,305 s on 16 vCPUs (AMD EPYC).", "anneals by molecular dynamics, and relaxations with a learned potential, and not DFT (88 atoms): 115 s on one shared H100.", "relaxations with a learned potential, and not DFT (88 atoms): 1 s on one shared H100.", "rev-vdW-DF2 relaxation of a slab in our DFT code, 4 runs (88 atoms): 65 to 91 s each on 16 vCPUs (AMD EPYC).", "rev-vdW-DF2 single point on a slab in our DFT code, with a search for lower electronic states, 3 runs (88 to 100 atoms): 36 to 431 s each on 16 vCPUs (AMD EPYC, Intel Xeon).", "a search for a fragment's poses with the learned potential PET-MAD (76 atoms): 435 s on 16 vCPUs (AMD EPYC).", "a search for a step's saddles with the learned potential PET-MAD, 2 runs (76 to 100 atoms): 716 to 1,630 s each on 16 vCPUs (AMD EPYC).", "a search for a fragment's poses among spectators with the learned potential PET-MAD (100 atoms): 659 s on 16 vCPUs (Intel Xeon).", "rev-vdW-DF2 search for a saddle and its ends in our DFT code, with the learned potential PET-MAD choosing the steps (100 atoms): 1,388 s on 16 vCPUs (AMD EPYC).", "r²SCAN+rVV10 single point on a slab in our DFT code, with a search for lower electronic states, 2 runs (88 to 100 atoms): 221 to 230 s each on 16 vCPUs (AMD EPYC, Intel Xeon).", "optB88-vdW single point on a slab in our DFT code, with a search for lower electronic states, 2 runs (88 to 100 atoms): 41 to 62 s each on 16 vCPUs (AMD EPYC).", "RPBE single point on a slab in our DFT code, with a search for lower electronic states, 2 runs (88 to 100 atoms): 42 to 48 s each on 16 vCPUs (AMD EPYC).", "rev-vdW-DF2 force constants of an adsorbate by finite differences in our DFT code, 2 runs (100 atoms): 724 to 1,154 s each on 16 vCPUs (AMD EPYC, Intel Xeon)."]}